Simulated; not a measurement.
{"formula": "Nb2RhZn", "space_group": "Pmmm", "property": "plasma frequency and Fermi velocity", "method": {"name": "r²SCAN", "program": "The DFT code and BoltzTraP2 26.3.1", "known_error": "In our tests on 28 metals, its plasma frequencies missed the measured ones by 13% in the median and were mostly too high, most of all in the magnets Fe and FeSn, at 1.7 and 2.6 times the measured."}, "notes": ["BoltzTraP2 interpolated the bands from 1332 irreducible k-points. The sums over the Fermi surface are at 300 K, without spin–orbit coupling. The plasma frequency is Drude's, unscreened. All electrons are taken to have one mean free path λ, which isn't calculated. Correlations that make electrons heavier are left out."], "structure": {"cell": {"a": 2.832, "b": 4.034, "c": 5.485}, "sites": [["Nb", "2q", 0, 0, 0.2449], ["Rh", "1f", 0.5, 0.5, 0], ["Zn", "1h", 0.5, 0.5, 0.5]], "relaxed_in": "r²SCAN", "starting_structure": "a calculated one from the Alexandria database"}, "values": {"plasma_frequency_eV": 5.93, "rms_fermi_velocity_1e5_m_per_s": 6.02, "resistivity_times_mean_free_path_1e-16_ohm_m2": 9.07, "lowest_plasma_frequency_eV": 5.73, "highest_plasma_frequency_eV": 6.1, "resistivity_times_mean_free_path_along_best_axis_1e-16_ohm_m2": 8.47, "resistivity_times_mean_free_path_along_worst_axis_1e-16_ohm_m2": 10.4}, "ground_state": {"method": "r²SCAN", "program": "dft", "energy_above_hull_meV_per_atom": 67, "magnetic_order": "none"}, "notes_on_the_results": {"notes": ["The plasma frequency is 6.10 eV along c, 5.95 along b and 5.73 along a, with a root mean square of 5.93. On their own k-mesh, these sums have 0.58 states per eV and atom at the Fermi level.", "The resistivity times λ is 8.47 × 10⁻¹⁶ Ω m² along c, 8.57 along a and 10.4 along b, with a harmonic mean of 9.07."]}, "run_times": {"this_property": ["r²SCAN single point with band energies, 4 runs (4 atoms, 700 k-points): from 10 s (bands at 210 k-points) to 16 s (bands at 320 k-points) on 4 vCPUs (AMD EPYC), summing to 54 s.", "r²SCAN single point with band energies (4 atoms, 700 k-points, bands at 1,332 k-points): 8 s on 16 vCPUs (AMD EPYC).", "BoltzTraP2, band interpolation and Boltzmann transport, 3 runs (4 atoms, 4 bands): from 8 s (520 irreducible k-points) to 14 s (1,332 irreducible k-points) on 4 vCPUs (AMD EPYC), summing to 31 s.", "Together these used 7.8 vCPU-minutes."]}}